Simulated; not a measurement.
{"formula": "RbCuTiSe2S", "space_group": "Cmcm", "property": "band gap", "method": {"name": "HSE06, without phonons or spin–orbit coupling, but for the values that name the coupling", "program": "dft", "known_error": "In our tests on nine compounds of Cu with an early transition metal, HSE06 was usually too wide, by 0.3 eV on average, and in two such oxides of Ag it was within 0.25."}, "notes": ["The change that spin–orbit coupling makes to the gap is from HSE06 made self-consistent with it.", "The remaining notes are on the crystal's structure and ground state.", "r²SCAN puts Cu's and Ag's filled d levels too high, so such a compound's gap is typically 0.6 to 1.1 eV too narrow, and can close."], "values": {"band_gap_eV": 0.4, "gap_type": "direct", "valence_top_at": "Γ", "conduction_bottom_at": "Γ", "least_direct_gap_eV": 0.4, "band_gap_with_spin_orbit_eV": 0.38, "least_direct_gap_with_spin_orbit_eV": 0.38}, "structure": {"cell": {"a": 3.721, "b": 15.138, "c": 9.705}, "sites": [["Rb", "4c", 0, 0.2603, 0.25], ["Cu", "4c", 0, 0.5328, 0.25], ["Ti", "4a", 0, 0, 0], ["Se", "8f", 0, 0.3836, 0.5442], ["S", "4c", 0, 0.9467, 0.25]], "relaxed_in": "r²SCAN", "starting_structure": "a calculated one from the Open Quantum Materials Database"}, "ground_state": {"method": "r²SCAN", "program": "dft", "energy_above_hull_meV_per_atom": 36, "band_gap_eV": 0.0, "magnetic_order": "none"}, "run_times": {"this_property": ["HSE06 single point with band energies, 6 runs (12 atoms): from 20 s (48 k-points, bands at 3 k-points) to 80 s (81 k-points, bands at 5 k-points) on 16 vCPUs, summing to 4.7 min.", "HSE06 single point, 3 runs (12 atoms): from 25 s (20 k-points) to 55 s (48 k-points) on 16 vCPUs (Intel Xeon), summing to 2.1 min.", "r²SCAN+SOC single point with band energies (12 atoms, 120 k-points, with a search for the band edges over many further k-points): 57 s on 16 vCPUs (Intel Xeon).", "HSE06+SOC single point with band energies, 3 runs (12 atoms, 48 k-points): from 3.7 min (bands at 2 k-points) to 4.3 min (bands at 4 k-points) on 32 vCPUs (Intel Xeon), summing to 12 min.", "Together these used 8.5 vCPU-hours."]}}